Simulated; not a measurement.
{"formula": "SrLaMgTaO6", "space_group": "Pc", "property": "point defect", "of": {"defect": "Mg vacancy"}, "method": {"name": "r²SCAN supercell at one k-point, searched from several starting structures in PBEsol, corrected for its size, and set against HSE06's band edges", "program": "VASP 6.6.1, with our DFT code for the band edges and the permittivity, and pydefect 0.10.1 for the correction", "known_error": "This sort of defect wasn't checked systematically, but donors' levels deeper than 0.1 eV were 0.4 eV from measured ones on average, and anion vacancies' 0.6 eV, and localised holes were up to 0.8 eV too deep; formation energies were 0.5 eV off for Schottky and Frenkel pairs, nearly all in halides, and a like calculation of neutral oxygen vacancies was 0.8 eV off."}, "notes": ["Charges from +4 to −2 were calculated, in a supercell of 80 atoms whose images lie 11.3 Å apart. There, at one mean-value k-point, away from Γ, VASP relaxed 68 defect structures with PBEsol, and then, with r²SCAN, the best at each charge that the defect held. A relaxation stops, often at its first step in the second functional, once it is predicted to gain under 4 meV more in the first or 8 meV in the second, and that gain is counted. One that runs out of steps may have up to 50 meV left. The size correction (after Kumagai and Oba) uses a static permittivity of 23 to 25 by axis.", "At a charge of 0 or above, the vacancy's holes can bond the anions around it in many ways. So further starting structures brought those anions together, or moved one towards the empty site. The most promising new structures, if any, were also relaxed in r²SCAN, and count where it finds them clearly lower. A still lower one isn't ruled out. Much of the conduction-band bottom lies on La, whose 4f levels r²SCAN misplaces, so the defect's levels are less sure than usual.", "The remaining notes are on the crystal's structure and ground state.", "In a wide-gap oxide of Ti, V, Nb, Ta, Mo or W, the gap in r²SCAN is typically 0 to 15% below the measured edge of absorption, by our tests."], "caution": "Some of these results are doubtful; see the notes after them.", "values": {"host_band_gap_eV": 5.8, "stable_charges": [4, 3, 2, -1, -2], "transition_levels": [{"charges": "+4/+3", "above_valence_band_eV": 0.57, "below_conduction_band_eV": 5.23}, {"charges": "+3/+2", "above_valence_band_eV": 0.91, "below_conduction_band_eV": 4.89}, {"charges": "+2/-1", "above_valence_band_eV": 1.15, "below_conduction_band_eV": 4.65}, {"charges": "-1/-2", "above_valence_band_eV": 1.29, "below_conduction_band_eV": 4.51, "kind": "hole localised at the defect"}], "formation_energy_with_fermi_level_at_valence_band_top_eV": {"+4": null, "+3": null, "+2": null, "+1": 3.55, "0": 4.94, "-1": 5.71, "-2": 7.0}, "formation_energy_with_fermi_level_in_mid_gap_eV": 1.2, "growth_for_these_energies": {"favours_the_defect": "most", "chemical_potentials_from_elements_at_0_K_eV": {"Mg": -5.0}, "in_equilibrium_with": ["O₂ gas at 1000 K and 1 bar", "solid Sr₃MgTa₂O₉ from our own calculations", "solid La₃TaO₇ from the Materials Project"]}, "opposite_growth": {"chemical_potentials_from_elements_at_0_K_eV": {"Mg": -0.82}, "in_equilibrium_with": ["elemental Ta", "solid Sr₃MgTa₂O₉ from our own calculations", "solid La₂O₃ from the Materials Project", "solid MgO from the Materials Project"], "adds_to_formation_energy_eV": 4.18}, "unpaired_electrons": {"+4": 0, "+3": 1, "+2": 0, "-1": 1, "-2": 0}}, "structure": {"cell": {"a": 5.629, "b": 5.666, "c": 9.751, "beta": 125.24}, "sites": [["Sr", "2a", 0, 0.2248, 0], ["La", "2a", 0.4856, 0.2854, 0.4982], ["Mg", "2a", 0.2448, 0.248, 0.7501], ["Ta", "2a", 0.7448, 0.247, 0.2497], ["O", "2a", 0.0004, 0.4804, 0.7882], ["O", "2a", 0.068, 0.0427, 0.2914], ["O", "2a", 0.4407, 0.4652, 0.2169], ["O", "2a", 0.5013, 0.0345, 0.7092], ["O", "2a", 0.5651, 0.2691, 0.0067], ["O", "2a", 0.9074, 0.2355, 0.4943]], "relaxed_in": "r²SCAN", "starting_structure": "a calculated one from the Materials Project"}, "ground_state": {"method": "r²SCAN", "program": "our DFT code", "energy_above_hull_meV_per_atom": 0, "magnetic_order": "none"}, "notes_on_the_results": {"notes": ["Aligned by the mean electrostatic potential, HSE06's valence-band top lies 0.75 eV below r²SCAN's, and its conduction-band bottom 0.41 eV above r²SCAN's, whose gap is 4.65 eV with the supercell's settings. These values leave out spin–orbit coupling, which narrows the ground state's gap by 0.04 eV. Unless it is said below, a deep level stays put while those edges move, so its depth changes by that edge's shift.", "The level (+2/−1) takes more than one electron at once (negative U), and there the charge +1 lies 0.14 eV higher and 0 lies 0.38 eV higher. At the level (−1/−2) the hole is localised on a pair of O that were 2.78 Å apart. Its energy is taken from the orbital that it empties, in the distorted cell with that orbital filled, since r²SCAN would spread it out, and moves with the valence-band top from r²SCAN to HSE06.", "At a charge of −2, its 6 nearest O (at first 2.09 Å away) move about 0.15 Å outwards. At a charge of +2, one O atom nearby moves 1.8 Å, and then has 2 O at 1.47 Å. At a charge of +3, with one unpaired electron and 82% of the atoms' spin on three O, one O atom nearby moves 1.8 Å towards the site, and then has 2 O at 1.37 Å. At a charge of +4, one O atom nearby moves 1.5 Å, and then has 1 O at 1.37 Å, while one other O atom moves 1.3 Å, and 4 atoms have between them formed 2 O–O bonds of 1.37 to 1.40 Å. At a charge of −1 the defect has the localised hole. It is shared by two O, which close from 2.78 to 2.41 Å and hold 55% and 32% of its orbital.", "At a charge of 0 it or the atoms near it can rearrange, but the best such structure that was found misses being stable by 0.38 eV where it comes nearest: one O atom nearby moves 1.1 Å, and then has 1 O at 1.49 Å.", "Where this defect's charge is +4, +3, +2 or +1, an atom has left its site, or a carrier lies some way off, so the defect has no clear centre. The size correction's point charge is then put at whichever of several places, among the defect's parts, makes the correction largest. One point charge describes so extended a defect only roughly, so those energies and their levels are less sure.", "By this method a hole also traps itself in the perfect crystal, by 0.72 eV, so no more than the rest of its depth binds it to the defect.", "O₂ is taken as no richer than at 1000 K and 1 bar, and all else is at 0 K. With the Fermi level less than 2.30 eV below the conduction-band bottom its energy is below zero, so it would form until it had pushed the Fermi level back.", "The level (+4/+3) lies inside r²SCAN's own valence band, and would leave the gap if it moved with that edge to HSE06's. By this method, the last hole at a charge of +4 is bound hardly more deeply, if at all, than one that traps itself in the perfect crystal, which gains 0.72 eV with its self-interaction avoided. So it may belong or pass to the host, and that charge may not be stable. Only the nearest neighbours are listed, so longer bonds may be left out. In such a compound of Ta, HSE06's gap may be too wide as well as too narrow, and the levels' depths err with it. The edges' error also passes into the formation energies of charged states, and of those with a shallow or localised carrier.", "At one or more charges, the potentials at the distant atoms, on which the correction for the supercell's size is aligned, disagree among themselves. So that correction is unusually uncertain there, and the values that it's likeliest to spoil aren't given."]}, "run_times": {"this_property": ["Our DFT code, r²SCAN single point (20 atoms, 36 k-points): 13 s on 4 vCPUs (Intel Xeon).", "Our DFT code, HSE06 single point with band energies (20 atoms, 24 k-points, bands at 2 k-points): 91 s on 16 vCPUs (AMD EPYC).", "Our DFT code, r²SCAN single point with band energies (20 atoms, 80 k-points, bands at 4 k-points): 25 s on 4 vCPUs (Intel Xeon).", "Our DFT code, r²SCAN DFPT Γ-point phonons, permittivity and Born charges with their ground state (20 atoms, 36 k-points, further k-points of its own for the field's response): 65 s on 16 vCPUs (AMD EPYC).", "pydefect, finite-size charge corrections, 66 runs: 2 to 4 s each on 4 vCPUs, summing to 2.4 min.", "Its runs, timed or not, include those on the perfect crystal, and any on an element, but not those behind its hull of competing phases."]}}